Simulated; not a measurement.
{"formula": "Sr3In3Ga8", "space_group": "Immm", "property": "plasma frequency and Fermi velocity", "method": {"name": "r²SCAN", "program": "The DFT code and BoltzTraP2 26.3.1", "known_error": "In our tests on 28 metals, its plasma frequencies missed the measured ones by 13% in the median and were mostly too high, most of all in the magnets Fe and FeSn, at 1.7 and 2.6 times the measured."}, "notes": ["BoltzTraP2 interpolated the bands from 5940 irreducible k-points. The sums over the Fermi surface are at 300 K, without spin–orbit coupling. The plasma frequency is Drude's, unscreened. All electrons are taken to have one mean free path λ, which isn't calculated. Correlations that make electrons heavier are left out."], "values": {"plasma_frequency_eV": 4.29, "rms_fermi_velocity_1e5_m_per_s": 7.14, "resistivity_times_mean_free_path_1e-16_ohm_m2": 20.6, "lowest_plasma_frequency_eV": 3.3, "highest_plasma_frequency_eV": 4.87, "resistivity_times_mean_free_path_along_best_axis_1e-16_ohm_m2": 17.7, "resistivity_times_mean_free_path_along_worst_axis_1e-16_ohm_m2": 30.1}, "structure": {"cell": {"a": 4.474, "b": 10.234, "c": 14.116}, "sites": [["Sr", "2a", 0, 0, 0], ["Sr", "4i", 0, 0, 0.3117], ["In", "2d", 0.5, 0, 0.5], ["In", "4h", 0, 0.2182, 0.5], ["Ga", "8l", 0, 0.2659, 0.1604], ["Ga", "8l", 0, 0.3731, 0.3351]], "relaxed_in": "r²SCAN", "starting_structure": "a calculated one from the Alexandria database"}, "ground_state": {"method": "r²SCAN", "program": "dft", "energy_above_hull_meV_per_atom": 61, "magnetic_order": "none"}, "notes_on_the_results": {"notes": ["The plasma frequency is 4.87 eV along c, 4.54 along a and 3.30 along b, with a root mean square of 4.29. On their own k-mesh, these sums have 0.32 states per eV and atom at the Fermi level.", "The resistivity times λ is 17.7 × 10⁻¹⁶ Ω m² along c, 17.9 along a and 30.1 along b, with a harmonic mean of 20.6."]}, "run_times": {"this_property": ["r²SCAN single point with band energies, 13 runs (14 atoms, 135 k-points): from 16 s (bands at 54 k-points) to 1.9 min (bands at 1,980 k-points) on 16 vCPUs (AMD EPYC), summing to 12 min.", "BoltzTraP2, band interpolation and Boltzmann transport, 5 runs (14 atoms, 6 bands): from 3 s (54 irreducible k-points) to 20 s (2,022 irreducible k-points) on 4 vCPUs (Intel Xeon), summing to 40 s.", "BoltzTraP2, band interpolation and Boltzmann transport (14 atoms, 6 bands, 5,940 irreducible k-points): 1.9 min on 32 vCPUs (AMD EPYC).", "Together these used 4.3 vCPU-hours."]}}